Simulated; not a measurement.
{"formula": "CsNb(PO4)2", "space_group": "C2/m", "property": "Bader charges", "method": {"name": "r²SCAN, with Bader's analysis of the density", "program": "our DFT code", "known_error": "In our tests on over 100 crystals, our DFT code's and VASP's mean charges of an element differed by 0.01 e in the median, and by about 0.3 e at most, in perchlorates, where our DFT code's match a calculation with all the electrons."}, "notes": ["Sites are numbered by element in the order of the structure's list, and are given only where an element's atoms differ by 0.05 e or more.", "A Bader charge is not an oxidation state: in a salt it's usually smaller, and in an alloy it also counts how the atoms share the space.", "Our own script averages the atoms' charges, and gives any maximum of the density on a bond between two like atoms of a non-metal or metalloid to those atoms.", "The remaining notes are on the crystal's structure and ground state.", "In a wide-gap oxide of Ti, V, Nb, Ta, Mo or W, the gap in r²SCAN is typically 0 to 15% below the measured edge of absorption, by our tests."], "values": {"mean_charges_e": {"Cs": 0.93, "Nb": 3.02, "P": 3.89, "O": -1.47}, "charges_of_unlike_sites_e": {"O1": -1.42, "O2": -1.54, "O3": -1.45}, "mean_basin_volumes_Å3": {"Cs": 37.3, "Nb": 8.8, "P": 2.9, "O": 17.0}}, "structure": {"cell": {"a": 8.737, "b": 5.26, "c": 8.863, "beta": 93.48}, "sites": [["Cs", "2a", 0, 0, 0], ["Nb", "2c", 0, 0, 0.5], ["P", "4i", 0.3569, 0, 0.6924], ["O", "4i", 0.2114, 0, 0.5811], ["O", "4i", 0.322, 0, 0.8535], ["O", "8j", 0.0482, 0.264, 0.3517]], "relaxed_in": "r²SCAN", "starting_structure": "a measured one from the Crystallography Open Database"}, "ground_state": {"method": "r²SCAN", "program": "our DFT code", "energy_above_hull_meV_per_atom": 0, "magnetic_order": "none"}, "notes_on_the_results": {"notes": ["The basins leave out 8% of the cell, where the density is under 0.001 electrons per bohr³."]}, "run_times": {"this_property": ["Our DFT code, r²SCAN single point with Bader charges (12 atoms, 180 k-points): 19 s on 4 vCPUs (AMD EPYC)."]}}